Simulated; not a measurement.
{"formula": "CsBiF6", "space_group": "R-3", "property": "point defect", "of": {"defect": "Sr on Cs's site"}, "method": {"name": "r²SCAN supercell at one k-point, searched from several starting structures in PBEsol, corrected for its size, and set against HSE06's band edges", "program": "VASP 6.6.1, with our DFT code for the band edges and the permittivity, and pydefect 0.10.1 for the correction"}, "notes": ["Charges from +1 to −3 were calculated, in a supercell of 48 atoms whose images lie 9.6 Å apart. There, at one mean-value k-point, away from Γ, VASP relaxed 18 defect structures with PBEsol, and then, with r²SCAN, the best at each charge that the defect held. A relaxation stops, often at its first step in the second functional, once it is predicted to gain under 4 meV more in the first or 8 meV in the second, and that gain is counted. One that runs out of steps may have up to 50 meV left. The size correction (after Kumagai and Oba) uses a static permittivity of 5.0 to 5.3 by axis.", "This Sr has its usual valence at a charge of +1, so at −2 the last electrons may be trapped on the host's atoms beside it. Only the nearest neighbours are listed, so longer bonds may be left out.", "The remaining notes are on the crystal's structure and ground state.", "The gap of a halide in r²SCAN is typically 25 to 35% too narrow, by our tests."], "caution": "Some of these results are doubtful; see the notes after them.", "structure": {"cell": {"a": 7.975, "c": 8.173}, "sites": [["Cs", "3a", 0, 0, 0], ["Bi", "3b", 0, 0, 0.5], ["F", "18f", 0.0503, 0.2229, 0.6456]], "relaxed_in": "r²SCAN", "starting_structure": "a measured one from the Crystallography Open Database"}, "values": {"stable_charges": null, "transition_levels": null, "formation_energy_with_fermi_level_at_valence_band_top_eV": null, "formation_energy_with_fermi_level_in_mid_gap_eV": null}, "ground_state": {"method": "r²SCAN", "program": "our DFT code", "energy_above_hull_meV_per_atom": 0, "magnetic_order": "none"}, "notes_on_the_results": {"notes": ["The band edges are HSE06's, by our DFT code, 5.4 eV apart. Aligned by the mean electrostatic potential, HSE06's valence-band top lies 1.10 eV below r²SCAN's, and its conduction-band bottom 0.41 eV above r²SCAN's, whose gap is 3.89 eV with the supercell's settings. These values leave out spin–orbit coupling, which widens the ground state's gap by 0.02 eV. Unless it is said below, a deep level stays put while those edges move, so its depth changes by that edge's shift.", "The defect's levels aren't settled, since at a charge of +1 the whole cell rearranged. Started from the same rearrangement, the perfect supercell gains nothing that matters in PBEsol, so the rearrangement is the defect's own, and reaches too far for this cell.", "The study goes on without counting those runs of the defect, so none of the numbers below is settled. That leaves no calculated state at a charge of +1, though one there may be stable. It may lie far lower, so any formation energy below may be far too high, and any charge beyond those that were calculated is a guess. As the Fermi level rises through the gap, the defect's charge goes from 0 to −2. (0/−2) lies 4.79 eV above the valence-band top and 0.61 eV below the conduction-band bottom. It takes more than one electron at once, and there the charge −1 lies 0.79 eV higher. But the electron at −1 is taken to move with the conduction-band bottom, and those at −2 aren't, in much the same structure, so a negative U isn't shown.", "At a charge of 0, with one unpaired electron and 98% of the atoms' spin on one Bi and six F, it has 10 F at 2.48 to 3.27 Å, where Cs had 12 F at 3.11 to 3.32 Å (of which 2 F are now 3.57 to 3.63 Å away), and lies 0.5 Å off the site, and 2 F atoms have moved 0.6 to 0.7 Å towards the defect's site. At a charge of −2, with one unpaired electron and 91% of the atoms' spin on one Bi and six F, it has 10 F at 2.42 to 3.30 Å, where Cs had 12 F at 3.11 to 3.32 Å (of which 2 F are now 3.68 to 3.82 Å away), and lies 0.6 Å off the site, and 2 F atoms have moved 0.8 Å towards the defect's site.", "Formation energy, not settled: 1.62 eV with the Fermi level in mid-gap (1.62 eV at the valence-band top and 0.40 eV at the conduction-band bottom), under the conditions of growth that favour the defect most, with chemical potentials, counted from the elements at 0 K, of −10.64 eV for Sr and −5.59 eV for Cs, in equilibrium with F₂ gas at 1000 K and 1 bar, solid BiF₃ from the Materials Project and solid Sr₄Bi₃F₁₇ (structure by analogy).", "At a charge of +1, −1 and −3 at least one starting structure didn't settle, or rearranged the whole cell, and is left out. At a charge of −1 the extra electrons spread widely from each of the search's usual starting structures that settled in PBEsol, whose conduction band lies too low. So four distorted starting structures were relaxed again at a k-point where that band lies 0.10 eV higher. None gave a settled structure with those electrons localised in the gap. A DX centre isn't ruled out.", "These further numbers aren't settled. A state at a charge of +1 isn't counted, since the whole cell rearranged. If it is counted, then by r²SCAN's own states, at +1, 0, −1, −2 and −3, (+1/0) lies 1.23 eV below the conduction-band bottom. The formation energy in mid-gap is then 0.15 eV, under the conditions of growth that favour the defect most."], "on_the_method": {"known_error": "Twenty donors' levels were 0.15 eV from measured ones on average, but the seven deeper than 0.1 eV were 0.4 off and the worst 1.4; formation energies were 0.5 eV off for Schottky and Frenkel pairs, nearly all in halides, and a like calculation of neutral oxygen vacancies was 0.8 eV off."}}, "run_times": {"this_property": ["Our DFT code, r²SCAN single point (8 atoms, 81 k-points): 3 s on 4 vCPUs (AMD EPYC 9R45).", "Our DFT code, HSE06 single point with band energies (8 atoms, 54 k-points, bands at 1 k-point): 17 s on 16 vCPUs (Intel Xeon).", "Our DFT code, r²SCAN single point with band energies (8 atoms, 128 k-points, bands at 4 k-points): 7 s on 4 vCPUs (Intel Xeon).", "Our DFT code, r²SCAN DFPT Γ-point phonons, permittivity and Born charges with their ground state (8 atoms, 81 k-points, further k-points of its own for the field's response): 14 s on 16 vCPUs (AMD EPYC).", "pydefect, finite-size charge corrections, 20 runs: 2 to 3 s each on 4 vCPUs, summing to 49 s.", "Its runs, timed or not, include those on the perfect crystal, and any on an element, but not those behind its hull of competing phases."]}}